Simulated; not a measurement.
{"formula": "K2Cu(CO3)2", "space_group": "Fdd2", "property": "electronic permittivity and Born charges", "method": {"name": "HSE06 perturbation theory, with the ions held, on the structure from r²SCAN, in its magnetic order", "program": "dft", "known_error": "In our tests of HSE06 on 15 magnetic insulators, beside four in which it gave no value or didn't finish, the electronic permittivity was typically 6% from the measured one, and no crystal's mean error was much over 10%, except in two compounds of Eu, whose values were 20 and 51% too high."}, "notes": ["The indices and the reflectance, at normal incidence, hold well below the gap and above the vibrations, and the polarisability is by Clausius and Mossotti's relation. A single permittivity is a mean over directions, and the single index and the reflectance follow from the mean electronic permittivity. The principal indices are listed lowest first, and the birefringence is their spread.", "Tensors have x along a and y in the plane of a and b, and a Born tensor is that of the atom at its site's listed position, with a row for each direction of the field. An element's sites are numbered in the structure's order.", "The structure's stability wasn't tested in HSE06.", "The remaining notes are on the crystal's structure and ground state.", "r²SCAN can choose the wrong magnetic order, or give one to a crystal that really has none."], "caution": "The crystal's structure or ground state is in some doubt; see the notes after the results.", "values": {"electronic_permittivity": 2.47, "refractive_index": 1.57, "principal_refractive_indices": [1.504, 1.525, 1.677], "birefringence": 0.173, "reflectance_below_the_gap": 0.049, "electronic_polarisability_Å3_per_formula_unit": 12.1, "electronic_permittivity_tensor": [[2.26, 0, 0], [0, 2.81, 0], [0, 0, 2.33]], "born_charges_e": [{"site": "K", "mean": 1.19, "tensor": [[1.17, -0.05, -0.09], [-0.08, 1.18, -0.05], [-0.16, -0.07, 1.24]]}, {"site": "Cu", "mean": 1.95, "tensor": [[2.15, -0.13, 0], [-0.4, 2.75, 0], [0, 0, 0.95]]}, {"site": "C", "mean": 2.15, "tensor": [[0.52, 1.01, 0.13], [0.35, 3.25, 0.51], [-0.09, 0.27, 2.67]]}, {"site": "O1", "mean": -1.34, "tensor": [[-0.85, -0.31, 0.13], [-0.2, -1.47, 0.3], [0.13, 0.34, -1.7]]}, {"site": "O2", "mean": -1.41, "tensor": [[-0.79, -0.36, -0.24], [-0.21, -1.64, -0.73], [-0.02, -0.52, -1.79]]}, {"site": "O3", "mean": -1.57, "tensor": [[-1.12, -0.83, -0.13], [-0.56, -2.68, -0.23], [-0.24, -0.27, -0.89]]}]}, "structure": {"cell": {"a": 11.368, "b": 17.724, "c": 6.112}, "sites": [["K", "16b", 0.0801, 0.2003, 0], ["Cu", "8a", 0, 0, 0.3068], ["C", "16b", 0.0816, 0.1268, 0.5096], ["O", "16b", 0.0617, 0.0892, 0.6798], ["O", "16b", 0.0815, 0.0957, 0.3165], ["O", "16b", 0.1, 0.1997, 0.5151]], "relaxed_in": "r²SCAN", "starting_structure": "a measured one from the Crystallography Open Database"}, "ground_state": {"method": "r²SCAN", "program": "dft", "energy_above_hull_meV_per_atom": 0, "magnetic_order": "ferromagnetic"}, "notes_on_the_results": {"notes": ["The remaining notes are on the crystal's structure and ground state.", "Without a U, the gap in r²SCAN of a compound with moments on an open d shell can be several times too narrow."]}, "run_times": {"this_property": ["HSE06 single point (22 atoms, 12 k-points, spin-polarised): 34 s on 16 vCPUs (AMD EPYC).", "HSE06 DFPT permittivity and Born charges with their ground state (22 atoms, 12 k-points, further k-points of its own for the field's response, spin-polarised): 2.4 min on 32 vCPUs (AMD EPYC).", "Together these used 85 vCPU-minutes."]}}